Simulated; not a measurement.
{"formula": "Ta6O13(TeO3)2", "space_group": "P6_3/m", "property": "point defect", "of": {"defect": "interstitial Te"}, "method": {"name": "r²SCAN+rVV10 supercell at one k-point, searched from several starting structures in PBEsol, corrected for its size, and set against HSE06's band edges", "program": "VASP 6.6.1, with our DFT code for the band edges and the permittivity, and pydefect 0.10.1 for the correction"}, "notes": ["Charges from +4 to −2 were calculated, in a supercell of 162 atoms whose images lie 10.8 Å apart. There, at one mean-value k-point, away from Γ, VASP relaxed 23 defect structures with PBEsol, and then, with r²SCAN+rVV10, the best at each charge that the defect held. A relaxation stops, often at its first step in the second functional, once it is predicted to gain under 4 meV more in the first or 8 meV in the second, and that gain is counted. One that runs out of steps may have up to 50 meV left. The size correction (after Kumagai and Oba) uses a static permittivity of 25 to 31 by axis.", "Each charge's spin was chosen at a k-point that splits degenerate levels, and in PBEsol unless another came close there, so a higher one may be the true one. Only its likeliest places were calculated, so a lower one may have been missed. Only the nearest neighbours are listed, so longer bonds may be left out. In such a compound of Ta, HSE06's gap may be too wide as well as too narrow, and the levels' depths err with it. The edges' error also passes into the formation energies of charged states, and of those with a shallow or localised carrier.", "The remaining notes are on the crystal's structure and ground state.", "In a wide-gap oxide of Ti, V, Nb, Ta, Mo or W, the gap in r²SCAN+rVV10 is typically 0 to 15% below the measured edge of absorption, by our tests."], "caution": "Some of these results are doubtful; see the notes after them.", "values": {"host_band_gap_eV": 4.33, "stable_charges": [4, 2, -1, -2], "further_charges_may_be_stable": true, "transition_levels": [{"charges": "+4/+2", "above_valence_band_eV": 2.13, "below_conduction_band_eV": 2.21}, {"charges": "+2/-1", "above_valence_band_eV": 2.71, "below_conduction_band_eV": 1.62}, {"charges": "-1/-2", "above_valence_band_eV": 3.03, "below_conduction_band_eV": 1.31}], "formation_energy_with_fermi_level_at_valence_band_top_eV": {"+4": -6.88, "+3": -4.61, "+2": -2.63, "+1": 0.28, "0": 2.81, "-1": 5.52, "-2": 8.54}, "formation_energy_with_fermi_level_in_mid_gap_eV": 1.71, "growth_for_these_energies": {"favours_the_defect": "most", "chemical_potentials_from_elements_at_0_K_eV": {"Te": 0.0}, "in_equilibrium_with": ["elemental Te"]}, "opposite_growth": {"chemical_potentials_from_elements_at_0_K_eV": {"Te": -1.28}, "in_equilibrium_with": ["O₂ gas at 1000 K and 1 bar", "solid Ta₂O₅ (structure by analogy)"], "adds_to_formation_energy_eV": 1.28}, "unpaired_electrons": {"+4": 0, "+2": 0, "-1": 1, "-2": 0}, "capture_of_a_carrier": {"charge_before": 3, "captures": "hole", "zero_phonon_line_eV": 2.27, "relaxation_energy_eV": 1.63, "mean_phonon_energy_meV": 35, "huang_rhys_factor": null, "classical_barrier_to_nonradiative_capture_eV": 0.06, "emission_peak_if_radiative_eV": null, "emission_width_at_300_K_eV": null}}, "structure": {"cell": {"a": 6.228, "c": 20.575}, "sites": [["Ta", "12i", 0.0015, 0.3615, 0.1588], ["Te", "4f", "1/3", "2/3", 0.5123], ["O", "4f", "1/3", "2/3", 0.1384], ["O", "4f", "1/3", "2/3", 0.6672], ["O", "6h", 0.036, 0.415, 0.25], ["O", "12i", 0.0007, 0.7536, 0.1567], ["O", "12i", 0.057, 0.6324, 0.561]], "relaxed_in": "r²SCAN+rVV10", "starting_structure": "a guess, made by putting other elements into another crystal's structure, and relaxing or resizing it with learned potentials"}, "ground_state": {"method": "r²SCAN+rVV10", "program": "our DFT code", "energy_above_hull_meV_per_atom": 0, "magnetic_order": "none"}, "notes_on_the_results": {"notes": ["Aligned by the mean electrostatic potential, HSE06's valence-band top lies 0.56 eV below r²SCAN+rVV10's, and its conduction-band bottom 0.33 eV above r²SCAN+rVV10's, whose gap is 3.44 eV with the supercell's settings. These values leave out spin–orbit coupling, which narrows the ground state's gap by 0.05 eV. Unless it is said below, a deep level stays put while those edges move, so its depth changes by that edge's shift.", "The level (+4/+2) takes more than one electron at once (negative U), and there the charge +3 lies 0.15 eV higher. The level (+2/−1) takes more than one electron at once (negative U), and there the charge +1 lies 0.19 eV higher and 0 lies 0.01 eV higher.", "At a charge of +4, it has 6 O at 2.03 to 2.31 Å. At a charge of +2, it has 3 O at 2.03 to 2.21 Å. At a charge of −1, with one unpaired electron and 73% of the atoms' spin on one Te, it has 8 O at 2.83 to 3.45 Å and 2 Te at 3.01 to 3.13 Å. At a charge of −2, it has 2 Te at 2.85 to 2.94 Å, 7 O at 2.88 to 3.32 Å and 1 Ta at 3.13 Å, and one O atom has moved 0.9 Å away from it.", "At a charge of 0 it or the atoms near it can rearrange, but the best such structure that was found misses being stable by 0.01 eV where it comes nearest: it has 1 O at 2.10 Å.", "At a charge of +3 the defect can capture a hole from the valence-band top, which frees 2.27 eV. The atoms then move, by 11.9 amu^½ Å in mass-weighted distance, and give 1.63 eV to phonons, so the emission peaks at 0.65 eV. Of that relaxation, 0.12 eV is the correction for the cell's size, mostly for the ions' polarisation beyond it. The motion and its forces are only those within the cell. By the forces that set off that motion, the phonons' mean energy is 35 meV, and so the Huang–Rhys factor is 47. That makes the band 0.56 eV wide at half its height in the cold, and 0.73 eV at 300 K. The two states' parabolas cross 0.06 eV up, which is the classical barrier to capture without light. Any error in HSE06's gap passes into these energies. This capture is at the level (+4/+3), 2.27 eV above the valence-band top and 2.06 eV below the conduction-band bottom. That isn't among the levels above, since the state at a charge of +3 misses being stable by 0.15 eV where it comes nearest. In that state, with one unpaired electron and 59% of the atoms' spin on one Te, it has 3 O at 1.97 to 2.17 Å. Stiff modes rule the phonons' mean energy, and far softer ones the atoms' motion, so that Huang–Rhys factor can't be trusted. By these energies so much of what the capture frees goes to phonons that it would hardly give light, so its peak and width are only for information. The hole is taken from its band's edge, though by this method it first traps itself in this crystal, by 0.63 eV, which would lower the zero-phonon line by as much. In our tests in GaN, this method's emission peaks were 0.15 to 0.9 eV too low.", "The search stops at a charge of +4, though the defect has more electrons to lose. So a level may be missing, and the formation energy too high where the Fermi level is low.", "O₂ is taken as no richer than at 1000 K and 1 bar, and all else is at 0 K. With the Fermi level less than 1.72 eV above the valence-band top, or less than 0.06 eV below the conduction-band bottom, its energy is below zero, so it would form until it had pushed the Fermi level back."], "on_the_method": {"known_error": "This sort of defect wasn't checked systematically, but donors' levels deeper than 0.1 eV were 0.4 eV from measured ones on average, and anion vacancies' 0.6 eV; formation energies were 0.5 eV off for Schottky and Frenkel pairs, nearly all in halides, and a like calculation of neutral oxygen vacancies was 0.8 eV off."}}, "run_times": {"this_property": ["Our DFT code, r²SCAN single point, 2 runs (54 atoms): 13 s (32 k-points) and 17 s (72 k-points) on 16 vCPUs.", "Our DFT code, r²SCAN single point with band energies, 4 runs (54 atoms): from 15 s (50 k-points, bands at 4 k-points) to 25 s (32 k-points, bands at 25 k-points) on 16 vCPUs (AMD EPYC), summing to 86 s.", "Our DFT code, HSE06 single point with band energies (54 atoms, 9 k-points, bands at 3 k-points): 2.7 min on 32 vCPUs (AMD EPYC).", "Our DFT code, r²SCAN DFPT Γ-point phonons, permittivity and Born charges with their ground state (54 atoms, 32 k-points, further k-points of its own for the field's response): 5.2 min on 16 vCPUs (AMD EPYC).", "pydefect, finite-size charge corrections, 27 runs: 2 to 5 s each on 4 vCPUs, summing to 83 s.", "Its runs, timed or not, include those on the perfect crystal, and any on an element, but not those behind its hull of competing phases."]}}